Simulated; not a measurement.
{"formula": "CaMnInCl5", "space_group": "C2/c", "property": "magnetocrystalline anisotropy and orbital moments", "method": {"name": "r²SCAN with spin–orbit coupling, in the projected form, by second variation", "program": "dft", "known_error": "On insulators with first-row d³ or high-spin d⁵ ions in our tests, it missed the measured anisotropy by up to 0.35 meV per magnetic atom. On eight of those in the DFT code, second variation missed by up to 0.13 meV, which was half of that crystal's measured value, and gave the wrong sign for one with a tiny anisotropy. r²SCAN has no unique form for spins that can tilt. On 60 random magnets with small cells, in the DFT code but with older PAW data and coarser k-meshes, the spin–orbit part in its multicollinear form, which we trust less, differed from the projected form's by a median of 21%, and had the other sign for 6. In the projected form, second variation came within 10% of self-consistent runs for 56 of the 58 of those that had both."}, "notes": ["These values belong to the calculated collinear order, which may well not be the real one, and another order would have others.", "The anisotropy is for 0 K, and includes the dipolar energy. We haven't tested the orbital moments against measurements.", "An element's sites are numbered as they come in the structure.", "The remaining notes are on the crystal's structure and ground state.", "In our tests on five chlorides and bromides, the gap in r²SCAN with a U was up to 1.5 eV too narrow.", "r²SCAN+U+rVV10 can choose the wrong magnetic order, or give one to a crystal that really has none."], "caution": "Some of these results are doubtful; see the notes after them.", "values": {"anisotropy_constant_MJ_per_m3": 0.012, "anisotropy_energy_meV_per_magnetic_atom": 0.017, "easy_axis": "[1 0 −0.15]", "hard_axis": "[0.55 0 1]", "direction_is_clear_of_the_known_error": false, "orbital_moments_μB": {"spins along [1 0 −0.15]": {"Mn": 0.005}, "spins along b": {"Mn": 0.005}}}, "structure": {"cell": {"a": 8.765, "b": 11.9, "c": 9.586, "beta": 111.79}, "sites": [["Ca", "4a", 0, 0, 0], ["Mn", "4e", 0, 0.3207, 0.25], ["In", "4e", 0, 0.6603, 0.25], ["Cl", "4e", 0, 0.906, 0.25], ["Cl", "8f", 0.1252, 0.2063, 0.1193], ["Cl", "8f", 0.1853, 0.428, 0.4507]], "relaxed_in": "r²SCAN+U+rVV10 (U = 1.7 eV on Mn)", "starting_structure": "a calculated one from the Alexandria database"}, "ground_state": {"method": "r²SCAN+U+rVV10", "program": "dft", "energy_above_hull_meV_per_atom": 63, "magnetic_order": "antiferromagnetic", "kind_of_order_is_decided_in_this_method": false}, "notes_on_the_results": {"notes": ["In the calculated order, spins are opposed in all of the Mn–Mn pairs at 5.42 Å and in all at 6.42 Å. The real crystal's pattern can be another.", "Spin–orbit coupling is added to the collinear state by second variation. In r²SCAN the spin moments within atomic spheres are Mn ±4.31, Cl2 ±0.04, Cl3 ±0.04 μB. This calculation leaves out the U, so its moments and gap differ from the ground state's. Without spin–orbit coupling, and on a rough k-mesh, the gap is about 3.6 eV.", "The easiest direction comes out as [1 0 −0.15]. Spins along b cost 0.0173 meV per magnetic atom more, and along [0.55 0 1], the hardest, 0.0525. The barrier between the first two is K = 0.0119 MJ/m³, to within about 0.0015 from the k-points and their smearing. K is less than semilocal functionals usually miss by in an insulator, so which direction is easier isn't settled.", "In meV per magnetic atom, the energy along b less that along [1 0 −0.15] is made of +0.0185 from spin–orbit coupling in second variation and −0.0012 from the dipolar fields between the atoms (without a sample's shape). Half the change in each element's spin–orbit energy is Ca +0.0003, Mn +0.0104, In +0.0021, Cl +0.0056. That splits what two elements cause together equally between them, and would add up to the first part if second order were exact.", "Orbital moments are means over a site's atoms, projected on orthogonalised (Löwdin) atomic orbitals, in second variation, and positive where parallel to the atom's spin.", "The dipolar part is summed over the spin density of the run without spin–orbit coupling. It leaves out each atom's field on itself, taking an atom to be all the points that lie nearest to it. With touching spheres as the atoms, it would be −0.0005 meV per magnetic atom, in place of −0.0012.", "In its projected form, r²SCAN sees the spin density only along the direction that is being tested, so a tilt of the spins away from that direction has no exchange field.", "The finest k-mesh has 216 points, with a smearing of 0.05 eV. The directions are compared by their free energies at that smearing. The PAW data and the cutoff, of 528 eV, are the defaults of the DFT code.", "The remaining notes are on the crystal's structure and ground state.", "The magnetic order is undecided, since the lowest states are too close to rank with confidence.", "The gap depends on the order: in r²SCAN+U+rVV10 and on the same k-points, another state, with a net moment of 5.0 μB per formula unit, has a gap that is 0.06 eV narrower."]}, "run_times": {"this_property": ["r²SCAN single point (16 atoms, 3×3×3 k-mesh, spin-polarised): 48 s on 4 vCPUs (Intel Xeon).", "NumPy and SciPy, dipolar sum over the spin density: 30 s on 4 vCPUs (Intel Xeon).", "r²SCAN single point with force-theorem magnetic anisotropy, continued from the converged state (16 atoms, 3×3×3 k-mesh, 6×6×6 k-mesh for the non-self-consistent bands, spin-polarised): 7.8 min on 4 vCPUs (Intel Xeon).", "Together these used 37 vCPU-minutes."]}}